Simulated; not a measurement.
{"formula": "AgAlS2", "space_group": "I-42d", "property": "point defect", "of": {"defect": "N on S's site"}, "method": {"name": "r²SCAN supercell at one k-point, searched from several starting structures in PBEsol, corrected for its size, and set against HSE06's band edges", "program": "VASP 6.6.1, with our DFT code for the band edges and the permittivity, and pydefect 0.10.1 for the correction", "known_error": "Twenty-four acceptors' levels were 0.26 eV from measured ones on average, and mostly too deep, and localised holes were up to 0.8 eV too deep; formation energies were 0.5 eV off for Schottky and Frenkel pairs, nearly all in halides, and a like calculation of neutral oxygen vacancies was 0.8 eV off."}, "notes": ["Charges from +3 to −1 were calculated, in a supercell of 48 atoms whose images lie 10.4 Å apart. There, at one mean-value k-point, away from Γ, VASP relaxed 15 defect structures with PBEsol, and then, with r²SCAN, the best at each charge that the defect held. A relaxation stops, often at its first step in the second functional, once it is predicted to gain under 4 meV more in the first or 8 meV in the second, and that gain is counted. One that runs out of steps may have up to 50 meV left. The size correction (after Kumagai and Oba) uses a static permittivity of 7.5 to 7.7 by axis.", "N₂ is taken as no richer than at 1000 K and 1 bar, and all else is at 0 K.", "The remaining notes are on the crystal's structure and ground state.", "r²SCAN puts Cu's and Ag's filled d levels too high, so such a compound's gap is typically 0.6 to 1.1 eV too narrow, and can close."], "caution": "Some of these results are doubtful; see the notes after them.", "values": {"host_band_gap_eV": 3.15, "stable_charges": [0, -1], "further_charges_may_be_stable": true, "transition_levels": [{"charges": "0/-1", "above_valence_band_eV": 0.95, "below_conduction_band_eV": 2.2, "kind": "hole localised at the defect"}], "formation_energy_with_fermi_level_at_valence_band_top_eV": {"+2": 3.07, "+1": 3.45, "0": 2.66, "-1": 3.62}, "formation_energy_with_fermi_level_in_mid_gap_eV": 2.04, "growth_for_these_energies": {"favours_the_defect": "most", "chemical_potentials_from_elements_at_0_K_eV": {"N": -1.03, "S": -0.71}, "in_equilibrium_with": ["elemental Ag", "N₂ gas at 1000 K and 1 bar", "solid AlN from the Materials Project"]}, "unpaired_electrons": {"0": 1, "-1": 0}}, "structure": {"cell": {"a": 5.732, "c": 10.34}, "sites": [["Ag", "4a", 0, 0, 0], ["Al", "4b", 0, 0, 0.5], ["S", "8d", 0.2953, 0.25, 0.125]], "relaxed_in": "r²SCAN", "starting_structure": "a measured one from the Crystallography Open Database"}, "ground_state": {"method": "r²SCAN", "program": "our DFT code", "energy_above_hull_meV_per_atom": 0, "magnetic_order": "none"}, "notes_on_the_results": {"notes": ["Aligned by the mean electrostatic potential, HSE06's valence-band top lies 0.56 eV below r²SCAN's, and its conduction-band bottom 0.11 eV above r²SCAN's, whose gap is 2.49 eV with the supercell's settings. Unless it is said below, a deep level stays put while those edges move, so its depth changes by that edge's shift.", "At the level (0/−1) the hole is localised on and around one N (one with 2 Ag and 2 Al neighbours). Its energy is taken from the orbital that it empties, in the distorted cell with that orbital filled, since r²SCAN would spread it out, and moves with the valence-band top from r²SCAN to HSE06. In our tests holes that spread this far over their neighbours came out 0.2 to 0.3 eV too deep in a cell of the usual size. It isn't known whether the defect can turn positive, since no starting structure put a second hole into the first one's distortion.", "At a charge of −1, it has 2 Al at 1.80 Å and 2 Ag at 2.27 Å, where S had 2 Al at 2.26 Å and 2 Ag at 2.57 Å, and lies 0.3 Å off the site. At a charge of 0 the defect has the localised hole. 28% of its orbital is on one N, with 50% in all on two Ag nearby. The N's 2 bonds to Al, of 1.80 Å, lengthen by 0.06 Å, and its 2 bonds to Ag, of 2.27 Å, shorten by 0.03 Å.", "At a charge of +1 it or the atoms near it can rearrange, but the best such structure that was found misses being stable by 0.79 eV where it comes nearest: it has 2 Al at 1.86 Å, 1 S at 1.86 Å and 1 Ag at 2.35 Å, where S had 2 Al at 2.26 Å and 2 Ag at 2.57 Å, and lies 0.8 Å off the site, and one S atom has moved 1.2 Å towards the defect's site.", "The following capture's numbers are only for information, and aren't settled, since the carrier is loosely trapped, and in GaN such a one's emission came out 0.8 eV too low. At a charge of 0 the defect can capture an electron from the conduction-band bottom, which frees 2.20 eV. The atoms then move, by 2.0 amu^½ Å in mass-weighted distance, and give 0.26 eV to phonons, so the emission peaks at 1.94 eV. Of that relaxation, 0.11 eV is the correction for the cell's size, mostly for the ions' polarisation beyond it. The motion and its forces are only those within the cell. By the forces that set off that motion, the phonons' mean energy is 58 meV, and so the Huang–Rhys factor is 4.5. That makes the band 0.29 eV wide at half its height in the cold, and 0.32 eV at 300 K. The two states' parabolas cross 3.6 eV up, which is the classical barrier to capture without light. Any error in HSE06's gap passes into these energies.", "Whether the perfect crystal traps a hole as deeply isn't known.", "With the Fermi level at the valence-band top, the formation energy is 4.39 eV at a charge of +3. By these runs that charge is never stable, and in a larger cell the defect may not keep it.", "Only the nearest neighbours are listed, so longer bonds may be left out. HSE06 often makes so wide a gap too narrow, by a few tenths of an eV or, in the widest, by over 2 eV, so levels may lie further from one edge or both than is given, and one just inside the true gap may be missed. The edges' error also passes into the formation energies of charged states, and of those with a shallow or localised carrier."]}, "run_times": {"this_property": ["Our DFT code, r²SCAN single point (8 atoms, 75 k-points): 3 s on 4 vCPUs (AMD EPYC).", "Our DFT code, HSE06 single point with band energies (8 atoms, 75 k-points, bands at 2 k-points): 19 s on 16 vCPUs (AMD EPYC).", "Our DFT code, r²SCAN single point with band energies (8 atoms, 5×5×5 k-mesh, bands at 4 k-points): 4 s on 4 vCPUs (AMD EPYC).", "Our DFT code, r²SCAN DFPT Γ-point phonons, permittivity and Born charges with their ground state (8 atoms, 5×5×5 k-mesh, 5×5×5 k-mesh for the density and further k-points of its own for the field's response): 40 s on 16 vCPUs (Intel Xeon).", "pydefect, finite-size charge corrections, 21 runs: 1 to 3 s each on 4 vCPUs (AMD EPYC), summing to 43 s.", "Its runs, timed or not, include those on the perfect crystal, and any on an element, but not those behind its hull of competing phases."]}}